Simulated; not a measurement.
{"formula": "CaSc2MgZn4", "space_group": "R-3m", "property": "plasma frequency and Fermi velocity", "method": {"name": "r²SCAN", "program": "Our DFT code and BoltzTraP2 26.3.1", "known_error": "In our tests on 28 metals, its plasma frequencies missed the measured ones by 13% in the median and were mostly too high, most of all in the magnets Fe and FeSn, at 1.7 and 2.6 times the measured."}, "notes": ["BoltzTraP2 interpolated the bands from 396 irreducible k-points. The sums over the Fermi surface are at 300 K, without spin–orbit coupling. The plasma frequency is Drude's, unscreened. All electrons are taken to have one mean free path λ, which isn't calculated. Correlations that make electrons heavier are left out."], "structure": {"cell": {"a": 4.748, "c": 23.782}, "sites": [["Ca", "3a", 0, 0, 0], ["Sc", "6c", 0, 0, 0.2454], ["Mg", "3b", 0, 0, 0.5], ["Zn", "6c", 0, 0, 0.1255], ["Zn", "6c", 0, 0, 0.3818]], "relaxed_in": "r²SCAN", "starting_structure": "a calculated one from the Alexandria database"}, "values": {"plasma_frequency_eV": 4.57, "rms_fermi_velocity_1e5_m_per_s": 5.41, "resistivity_times_mean_free_path_1e-16_ohm_m2": 13.5, "lowest_plasma_frequency_eV": 4.46, "highest_plasma_frequency_eV": 4.78, "resistivity_times_mean_free_path_along_best_axis_1e-16_ohm_m2": 12.4, "resistivity_times_mean_free_path_along_worst_axis_1e-16_ohm_m2": 14.1}, "ground_state": {"method": "r²SCAN", "program": "our DFT code", "energy_above_hull_meV_per_atom": 85, "magnetic_order": "none"}, "repeats": [{"of": "a sum over the Fermi surface", "report": ["Fermi surface at 300 K, on the structure that our DFT code relaxed, by BoltzTraP2 on VASP's bands in r²SCAN without spin–orbit coupling.", "The plasma frequency is 4.46 eV in the ab plane and 4.78 along c, with a root mean square of 4.57. The root-mean-square velocity is 5.42 × 10⁵ m/s. On its own k-mesh and at 300 K, this sum has 0.53 states per eV and atom at the Fermi level.", "With one mean free path for all electrons, the resistivity times that path is 14.1 × 10⁻¹⁶ Ω m² in the ab plane and 12.4 along c, with a harmonic mean of 13.5.", "Each run chooses its own uniform k-mesh, which here has 4,000 points, so part of any difference from another run may be the mesh's."], "run_times": {"this_calculation": ["BoltzTraP2, band interpolation and Boltzmann transport, 3 runs (8 atoms, 4 bands): from 6 s (144 irreducible k-points) to 7 s (58 irreducible k-points) on 4 vCPUs (Intel Xeon), summing to 19 s."]}}], "notes_on_the_results": {"notes": ["The plasma frequency is 4.46 eV in the ab plane and 4.78 along c, with a root mean square of 4.57. On their own k-mesh, these sums have 0.53 states per eV and atom at the Fermi level.", "The resistivity times λ is 14.1 × 10⁻¹⁶ Ω m² in the ab plane and 12.4 along c, with a harmonic mean of 13.5."]}, "run_times": {"this_property": ["Our DFT code, r²SCAN single point with band energies (8 atoms, 338 k-points, bands at 58 k-points): 34 s on 4 vCPUs (Intel Xeon).", "Our DFT code, r²SCAN single point with band energies, 4 runs (8 atoms, 338 k-points): from 8 s (bands at 144 k-points) to 13 s (bands at 320 k-points) on 16 vCPUs (AMD EPYC), summing to 47 s.", "BoltzTraP2, band interpolation and Boltzmann transport, 3 runs (8 atoms, 4 bands): from 4 s (58 irreducible k-points) to 6 s (396 irreducible k-points) on 4 vCPUs (Intel Xeon), summing to 15 s.", "Together these used 16 vCPU-minutes."]}}